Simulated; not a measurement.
{"formula": "LiCl·H2O", "space_group": "Cmcm", "property": "elastic stiffness", "method": {"name": "r²SCAN, from the stresses under strains of about 1% with the atoms relaxed, at 0 K", "program": "dft", "known_error": "In our tests of r²SCAN on semiconductors and insulators without moments, the bulk modulus was typically 6% from the measured one (167 crystals), and the shear modulus 4%, mostly too high (57)."}, "notes": ["The constants are the independent ones, in Voigt's notation, with x along a and y in the plane of a and b.", "The first three moduli are a polycrystal's, as Hill's means of Reuss's and Voigt's bounds, and they give the sound speeds and the Debye temperature. The hydrostatic bulk modulus is a single crystal's, in the limit of zero pressure. The minimum conductivity is Cahill's estimate of what vibrations alone would carry in the same solid fully disordered, at high temperature, and isn't the crystal's.", "An elastically stable crystal can still have unstable vibrations.", "The remaining notes are on the crystal's structure and ground state.", "The gap in r²SCAN is typically 20 to 30% too narrow, by our tests."], "structure": {"cell": {"a": 7.592, "b": 7.681, "c": 7.591}, "sites": [["Li", "4a", 0, 0, 0], ["Li", "4c", 0, 0.3197, 0.25], ["O", "8f", 0, 0.2652, 0.507], ["H", "16h", 0.1004, 0.3147, 0.5705], ["Cl", "8g", 0.2389, 0.0248, 0.25]], "relaxed_in": "r²SCAN", "starting_structure": "a measured one from the Crystallography Open Database"}, "values": {"bulk_modulus_GPa": 29.9, "shear_modulus_GPa": 16.6, "young_modulus_GPa": 42.1, "poisson_ratio": 0.27, "elastically_stable": true, "elastic_constants_GPa": {"C11": 53.6, "C12": 17.3, "C13": 19.8, "C22": 43.4, "C23": 22.3, "C33": 55.0, "C44": 20.9, "C55": 19.0, "C66": 13.8}, "density_g_per_cm3": 1.81, "hydrostatic_bulk_modulus_GPa": 29.7, "bulk_modulus_bounds_GPa": [29.7, 30.1], "shear_modulus_bounds_GPa": [16.3, 16.9], "universal_anisotropy_index": 0.19, "bulk_over_shear_modulus": 1.8, "young_moduli_along_x_y_z_GPa": [44.0, 32.5, 41.0], "linear_compressibilities_along_x_y_z_per_TPa": [10.9, 14.4, 8.43], "longitudinal_sound_speed_km_per_s": 5.36, "transverse_sound_speed_km_per_s": 3.03, "mean_sound_speed_km_per_s": 3.37, "debye_temperature_K": 450, "minimum_lattice_thermal_conductivity_W_per_m_K": 1.3}, "measured": ["Measured on LiCl(H2O) (phase not stated): density 1.78 g/cm³ (298 K).", "Measured on LiCl(H2O) (tetragonal): density 1.78 g/cm³."], "ground_state": {"method": "r²SCAN", "program": "dft", "energy_above_hull_meV_per_atom": 0, "magnetic_order": "none"}, "run_times": {"this_property": ["r²SCAN relaxation in a fixed cell for the elastic constants, 7 runs (20 atoms, 96 k-points): from 6 s (2 steps) to 15 s (6 steps) on 16 vCPUs (AMD EPYC), summing to 80 s."]}}